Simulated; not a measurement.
{"formula": "NbRh2Au", "space_group": "P4/mmm", "property": "orbital make-up of the electronic states", "method": {"name": "r²SCAN, with Löwdin's projections of the states", "program": "our DFT code", "known_error": "In our tests on 61 crystals, our DFT code and VASP agreed within 0.05 eV on a centre and 1 point on a share nine times in ten, but another choice of orbitals often changes a share by 10 to 60% of itself, and typically moves a centre by 0.1 eV, or by 0.3 for an early metal's d and 0.7 for a metal's p."}, "notes": ["Our DFT code projects the states on free atoms' orbitals, made orthogonal by Löwdin's method, and our own script averages over energy, so counts and shares are approximate.", "A shell's centre is the mean energy of the middle 80% of its filled states, over all its element's atoms, and its marks are the means around their 10% and 90% points. Its count includes its share of the bonds, so a formally empty shell has one too.", "Energies are from the Fermi level, and states are counted down to −12 eV, or −17 for Nb 4d. A shell may have gaps between its marks, so its centre is a mean and needn't be a level. Weight in a distant band can pull a mark far out, and the centre too.", "Densities of states are of both spins, and are converged to about 5%, except beside narrow peaks and in dips. Those at the Fermi level are averaged over about 0.1 eV, so beside a steep edge they take in its tail.", "The rest of the states lies in shells that aren't named, such as most elements' outer s, or in no orbital, as between the atoms. Most metals' empty p shells aren't projected on, so their neighbours' counts and shares take in part of that weight.", "These states are calculated without spin–orbit coupling, which would split Au 5d."], "values": {"filled_shells": {"Nb 4d": {"electrons_per_atom": 4.0, "centre_eV": -3.72, "lower_mark_eV": -6.6, "upper_mark_eV": -1.3}, "Rh 4d": {"electrons_per_atom": 8.3, "centre_eV": -3.06, "lower_mark_eV": -5.8, "upper_mark_eV": -1.1}, "Au 5d": {"electrons_per_atom": 9.5, "centre_eV": -5.72, "lower_mark_eV": -6.8, "upper_mark_eV": -2.7}}, "states_at_the_fermi_level_per_eV_per_atom": 0.28, "mean_states_per_eV_per_atom_in_ranges_from_the_fermi_level": {"−1.5 to 0 eV": 0.62, "−0.3 to 0 eV": 0.16, "0 to 0.3 eV": 0.71, "0 to 1.5 eV": 1.23}, "shares_at_the_fermi_level_percent": {"Nb 4d": 59, "Rh 4d": 27, "Au 5d": 6, "the rest": 7}, "states_at_the_fermi_level_per_eV_per_atom_of_its_element": {"Nb 4d": 0.67, "Rh 4d": 0.16, "Au 5d": 0.072}}, "structure": {"cell": {"a": 4.051, "c": 3.734}, "sites": [["Nb", "1a", 0, 0, 0], ["Rh", "2e", 0, 0.5, 0.5], ["Au", "1c", 0.5, 0.5, 0]], "relaxed_in": "r²SCAN", "starting_structure": "a calculated one from the Alexandria database"}, "ground_state": {"method": "r²SCAN", "program": "our DFT code", "energy_above_hull_meV_per_atom": 48, "magnetic_order": "none"}, "notes_on_the_results": {"notes": ["Within 1.5 eV of the Fermi level the density of states, per eV and atom and averaged over about 0.1 eV, is highest (1.66) at +0.60 eV. It stays above half of that from +0.18 to +1.48 eV. Within 1.5 eV of the Fermi level it is lowest (0.15) at −0.20 eV."]}, "run_times": {"this_property": ["Our DFT code, r²SCAN single point with density of states (4 atoms, 810 k-points, 4,608-point k-mesh for the density of states): 24 s on 4 vCPUs (Intel Xeon)."]}}